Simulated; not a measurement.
{"formula": "GaSn4Se6", "space_group": "Cc", "property": "Bader charges", "method": {"name": "r²SCAN+rVV10, with Bader's analysis of the density", "program": "our DFT code", "known_error": "In our tests on over 100 crystals, our DFT code's and VASP's mean charges of an element differed by 0.01 e in the median, and by about 0.3 e at most, in perchlorates, where our DFT code's match a calculation with all the electrons."}, "notes": ["Sites are numbered by element in the order of the structure's list, and are given only where an element's atoms differ by 0.05 e or more.", "A Bader charge is not an oxidation state: in a salt it's usually smaller, and in an alloy it also counts how the atoms share the space.", "Our own script averages the atoms' charges, and gives any maximum of the density on a bond between two like atoms of a non-metal or metalloid to those atoms.", "Electrons between the atoms, as in an electride, count as an atom's unless the density has a maximum there.", "The values leave out spin–orbit coupling."], "structure": {"cell": {"a": 15.16, "b": 7.566, "c": 12.797, "beta": 117.72}, "sites": [["Ga", "4a", 0, 0.2002, 0], ["Sn", "4a", 0.033, 0.3531, 0.6066], ["Sn", "4a", 0.225, 0.4999, 0.9361], ["Sn", "4a", 0.2604, 0.0994, 0.2164], ["Sn", "4a", 0.4069, 0.2993, 0.7408], ["Se", "4a", 0.0361, 0.4568, 0.9129], ["Se", "4a", 0.0442, 0.0803, 0.4571], ["Se", "4a", 0.0906, 0.2393, 0.2079], ["Se", "4a", 0.2286, 0.276, 0.7799], ["Se", "4a", 0.3336, 0.1999, 0.4465], ["Se", "4a", 0.3595, 0.3701, 0.1435]], "relaxed_in": "r²SCAN+rVV10", "starting_structure": "a calculated one from the Alexandria database"}, "values": {"mean_charges_e": {"Ga": 1.05, "Sn": 0.95, "Se": -0.81}, "charges_of_unlike_sites_e": {"Sn1": 0.95, "Sn2": 1.04, "Sn3": 0.9, "Sn4": 0.91, "Se1": -0.78, "Se2": -0.81, "Se3": -0.85, "Se4": -0.83, "Se5": -0.75, "Se6": -0.83}, "mean_basin_volumes_Å3": {"Ga": 14.1, "Sn": 26.3, "Se": 34.2}}, "ground_state": {"method": "r²SCAN+rVV10", "program": "our DFT code", "energy_above_hull_meV_per_atom": 109, "magnetic_order": "none"}, "notes_on_the_results": {"notes": ["The remaining notes are on the crystal's structure and ground state.", "The ground state's Fermi level lies about 0.6 eV below a gap of about 0.4 eV, with 2 holes between them for every 22 atoms."]}, "run_times": {"this_property": ["Our DFT code, r²SCAN+rVV10 single point with Bader charges (22 atoms, 160 k-points): 1.8 min on 16 vCPUs (Intel Xeon)."]}}